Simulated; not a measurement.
{"formula": "Sr2Ca2CuCo3O12", "space_group": "Pm", "property": "Bader charges", "method": {"name": "r²SCAN+U (U = 2.3 eV on Co), with Bader's analysis of the density", "program": "our DFT code", "known_error": "In our tests on over 100 crystals, our DFT code's and VASP's mean charges of an element differed by 0.01 e in the median, and by about 0.3 e at most, in perchlorates, where our DFT code's match a calculation with all the electrons."}, "notes": ["Sites are numbered by element in the order of the structure's list, and are given only where an element's atoms differ by 0.05 e or more.", "A Bader charge is not an oxidation state: in a salt it's usually smaller, and in an alloy it also counts how the atoms share the space.", "Our own script averages the atoms' charges, and gives any maximum of the density on a bond between two like atoms of a non-metal or metalloid to those atoms.", "Electrons between the atoms, as in an electride, count as an atom's unless the density has a maximum there.", "The remaining notes are on the crystal's structure and ground state.", "r²SCAN binds monovalent Cu in oxides too weakly against divalent Cu and the metal, by about 0.1 eV for each Cu atom in our test against measurement. So it makes Cu₂O unstable against CuO and Cu, though the real one is stable.", "r²SCAN+U can choose the wrong magnetic order, or give one to a crystal that really has none."], "caution": "The crystal's structure or ground state is in some doubt; see the notes after the results.", "values": {"mean_charges_e": {"Sr": 1.62, "Ca": 1.63, "Cu": 1.4, "Co": 1.75, "O": -1.1}, "charges_of_unlike_sites_e": {"O1": -1.15, "O2": -1.12, "O3": -1.1, "O4": -1.1, "O5": -1.15, "O6": -1.12, "O7": -1.09, "O8": -1.11, "O9": -1.09, "O10": -1.1, "O11": -1.07, "O12": -1.06, "O13": -1.1, "O14": -1.08, "O15": -1.1, "O16": -1.1}, "mean_basin_volumes_Å3": {"Sr": 14.6, "Ca": 11.4, "Cu": 7.3, "Co": 6.7, "O": 11.5}}, "structure": {"cell": {"a": 7.514, "b": 7.665, "c": 7.567, "beta": 89.89}, "sites": [["Sr", "1a", 0, 0, 0], ["Sr", "1a", -0.0052, 0, 0.5052], ["Sr", "1b", 0.013, 0.5, 0.4958], ["Sr", "1b", 0.5098, 0.5, 0.9872], ["Ca", "1a", 0.4926, 0, 0.5072], ["Ca", "1a", 0.4913, 0, 0.9974], ["Ca", "1b", 0.0195, 0.5, 0.9871], ["Ca", "1b", 0.51, 0.5, 0.481], ["Cu", "2c", 0.2557, 0.2502, 0.7456], ["Co", "2c", 0.2556, 0.2497, 0.2461], ["Co", "2c", 0.7509, 0.2507, 0.7462], ["Co", "2c", 0.7523, 0.2502, 0.2444], ["O", "1a", 0.2862, 0, 0.2597], ["O", "1a", 0.2495, 0, 0.731], ["O", "1a", 0.76, 0, 0.7823], ["O", "1a", 0.7292, 0, 0.2016], ["O", "1b", 0.2289, 0.5, 0.2284], ["O", "1b", 0.2609, 0.5, 0.759], ["O", "1b", 0.7618, 0.5, 0.2881], ["O", "1b", 0.728, 0.5, 0.7033], ["O", "2c", 0.2377, 0.2373, 0.0064], ["O", "2c", 0.2821, 0.2662, 0.4861], ["O", "2c", 0.5165, 0.2694, 0.2248], ["O", "2c", 0.5112, 0.2307, 0.7764], ["O", "2c", 0.7226, 0.2107, 0.4965], ["O", "2c", 0.784, 0.2945, -0.004], ["O", "2c", 0.9943, 0.2607, 0.7276], ["O", "2c", 0.9906, 0.2311, 0.2669]], "relaxed_in": "r²SCAN+U (U = 2.3 eV on Co)", "starting_structure": "a calculated one from the Materials Project"}, "ground_state": {"method": "r²SCAN+U", "program": "our DFT code", "energy_above_hull_meV_per_atom": 118, "magnetic_order": "ferromagnetic"}, "notes_on_the_results": {"notes": ["The remaining notes are on the crystal's structure and ground state.", "The crystal's relaxation moved far from the starting structure.", "The crystal comes out as a metal with its U, which suits insulators: a U favours moments, and an order of charges or orbitals that would open a gap can be missed."]}, "run_times": {"this_property": ["Our DFT code, r²SCAN+U single point with Bader charges (40 atoms, 200 k-points, spin-polarised): 14 min on 16 vCPUs (Intel Xeon)."]}}